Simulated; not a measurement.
{"formula": "Cs2AuBr5", "space_group": "I4mm", "property": "relaxed structure and formation energy", "method": {"name": "r²SCAN+rVV10", "program": "dft", "known_error": "On compounds with a large volume per atom in our tests, it missed measured formation enthalpies by 0.06 eV per atom and volumes by 1.7% on average. Its competing phases and elements may have used any of our builds. Put on one zero, their energies agreed within 0.13 meV per atom in nine of ten, but about one magnetic run in fifty ended in another state."}, "notes": ["The values with spin–orbit coupling rest on a further run, with no atom moved. All the others leave it out.", "The hull is built from a list of measured and predicted phases of these elements, in the same method. Most of those were relaxed by a learned potential and then loosely by DFT, which in a few left the potential's cell as it was.", "In our tests the cohesive energies of 22 transition metals missed by 0.4 eV per atom on average, and a compound carries its elements' errors in proportion.", "A label such as Br1 counts that element's sites, in the structure's order.", "The formation energy is relative to bcc Cs, fcc Au and solid Br₂.", "Our list of phases has no other structure of this formula, so none was compared."], "caution": "Some of these results are doubtful; see the notes after them.", "values": {"formation_energy_eV_per_atom": -1.164, "energy_above_hull_meV_per_atom": 18, "cohesive_energy_eV_per_atom": 2.76, "band_gap_eV": 1.03, "gap_is_direct": false, "least_direct_gap_eV": 1.22, "density_g_per_cm3": 4.82, "volume_Å3_per_atom": 37.14, "magnetic_order": "none", "formation_energy_with_spin_orbit_eV_per_atom": -1.164, "band_gap_with_spin_orbit_eV": 0.95, "least_direct_gap_with_spin_orbit_eV": 1.12, "dimensions_of_bonding": 3, "is_polar": true, "nearest_neighbours_Å": {"Au–Br": 2.48, "Cs–Br": 3.7}, "neighbours": {"Cs": "10 Br (4 at 3.70, 4 at 3.75 and 2 at 3.85 Å)", "Au": "5 Br (4 at 2.48 and 1 at 3.08 Å) [AuBr₄ square]", "Br1": "1 Au at 3.08 Å and 4 Cs at 3.85 Å", "Br2": "1 Au at 2.48 Å and 4 Cs (2 at 3.70 and 2 at 3.75 Å)"}, "lowest_mixture_of_other_formulas": [{"formula": "Cs3Au2Br11", "space_group": "P2_1/c", "share_of_atoms": 0.5, "formation_energy_eV_per_atom": -0.949, "structure_is_from": "the Materials Project"}, {"formula": "CsAuBr3", "space_group": "I4/mmm", "share_of_atoms": 0.312, "formation_energy_eV_per_atom": -1.028, "structure_is_from": "the Materials Project"}, {"formula": "CsBr", "space_group": "Pm-3m", "share_of_atoms": 0.188, "formation_energy_eV_per_atom": -2.06, "structure_is_from": "the Materials Project"}], "energy_above_that_mixture_meV_per_atom": 18}, "structure": {"cell": {"a": 7.593, "c": 10.306}, "sites": [["Cs", "4b", 0, 0.5, 0], ["Au", "2a", 0, 0, 0.2349], ["Br", "2a", 0, 0, 0.9361], ["Br", "8c", 0.2304, 0.2304, 0.2535]], "relaxed_in": "r²SCAN+rVV10", "before_relaxation": {"source": "a calculated one from the Alexandria database", "space_group": "I4mm", "cell": {"a": 7.983, "c": 10.165}, "sites": [["Cs", "4b", 0, 0.5, 0], ["Au", "2a", 0, 0, 0.2382], ["Br", "2a", 0, 0, 0.8966], ["Br", "8c", 0.2224, 0.2224, 0.2551]]}}, "notes_on_the_results": {"notes": ["DFT reaches this structure both by itself and after a learned potential has taken the relaxation's first steps. No distortion of lower symmetry was looked for, except any that an order of spins or orbitals brings, so the crystal may be unstable against one.", "The crystal's relaxation moved far from the starting structure.", "The relaxed crystal is itself among the listed phases, one from Alexandria.", "No moments survive from a start with parallel spins.", "The band gap is indirect, from Γ to the zone-boundary point k = (0.5, 0.5, 0.5). The least direct gap lies at a point near k = (0.21, 0.21, 0). Here k is in the reciprocal axes of the conventional cell.", "In our tests on compounds of Rh, Ir, Pd, Pt or Au with oxygen or a halogen, so narrow a gap in r²SCAN+rVV10 was typically 45 to 65% narrower than HSE06's, which may itself be too wide."]}, "run_times": {"relaxation_and_ground_state": ["The learned potential PET-MAD, first guess at the structure, which DFT may not use (8 atoms): 9 s on 4 vCPUs (Intel Xeon).", "r²SCAN+rVV10 single point, 3 runs (8 atoms, 3×3×3 k-mesh): from 4 s to 6 s (spin-polarised) on 4 vCPUs (AMD EPYC 9R45), summing to 16 s.", "r²SCAN+rVV10 relaxation, 3 runs (8 atoms): from 7 s (5×5×5 k-mesh, 2 steps) to 19 s (3×3×3 k-mesh, 8 steps) on 4 vCPUs, summing to 34 s.", "r²SCAN+rVV10 single point with band energies (8 atoms, 3×3×3 k-mesh, bands at 38 k-points): 3 s on one H100 GPU.", "r²SCAN+rVV10 single point with band energies (8 atoms, 3×3×3 k-mesh, bands at 34 k-points): 15 s on 4 vCPUs (Intel Xeon Platinum 8488C).", "r²SCAN+rVV10+SOC single point with band energies (8 atoms, 3×3×3 k-mesh, bands at 12 k-points): 24 s on 4 vCPUs (Intel Xeon 6975P-C).", "Together these used 6.5 vCPU-minutes and 3 s of an H100."]}}